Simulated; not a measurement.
{"formula": "Cd4TeSe3", "space_group": "P-43m", "property": "point defect", "of": {"defect": "Co on Cd's site"}, "method": {"name": "r²SCAN+rVV10 supercell at one k-point, searched from several starting structures in PBEsol, corrected for its size, and set against HSE06's band edges", "program": "VASP 6.6.1, with our DFT code for the band edges and the permittivity, and pydefect 0.10.1 for the correction", "known_error": "Twenty-nine levels of Ti to Cu, nearly all in tetrahedral semiconductors, were 0.2 eV from measured ones on average, but both in gaps of over 3.5 eV were 0.8 too high; formation energies were 0.5 eV off for Schottky and Frenkel pairs, nearly all in halides, and a like calculation of neutral oxygen vacancies was 0.8 eV off."}, "notes": ["Charges from +3 to −3 were calculated, in a supercell of 48 atoms whose images lie 10.7 Å apart. There, at one mean-value k-point, away from Γ, VASP relaxed 37 defect structures with PBEsol, and then, with r²SCAN+rVV10, the best at each charge that the defect held. A relaxation stops, often at its first step in the second functional, once it is predicted to gain under 4 meV more in the first or 8 meV in the second, and that gain is counted. One that runs out of steps may have up to 50 meV left. The size correction (after Kumagai and Oba) uses a static permittivity of 10.2.", "Where Co has a partly filled d or f shell, its levels are less sure, since r²SCAN misplaces such a shell.", "The remaining notes are on the crystal's structure and ground state.", "Without spin–orbit coupling, a narrow gap in r²SCAN+rVV10 of a compound of Sb, Te, Hg or Tl can be too wide as well as too narrow.", "With spin–orbit coupling a gap in r²SCAN+rVV10 is usually too narrow, so it needn't be nearer the real one than the gap without."], "caution": "Some of these results are doubtful; see the notes after them.", "structure": {"cell": {"a": 6.206}, "sites": [["Cd", "4e", 0.2589, 0.2589, 0.2589], ["Te", "1a", 0, 0, 0], ["Se", "3c", 0, 0.5, 0.5]], "relaxed_in": "r²SCAN+rVV10", "starting_structure": "an ordered model of a disordered alloy, made by putting other elements into a structure from the Materials Project or the Crystallography Open Database and relaxing it with the learned potential PET-OMat"}, "values": {"host_band_gap_eV": 1.4, "stable_charges": [0], "transition_levels": [], "formation_energy_with_fermi_level_at_valence_band_top_eV": {"+2": 1.17, "+1": 0.52, "0": 0.35, "-1": 2.18}, "formation_energy_with_fermi_level_in_mid_gap_eV": 0.35, "growth_for_these_energies": {"favours_the_defect": "most", "chemical_potentials_from_elements_at_0_K_eV": {"Co": 0.0, "Cd": -0.74}, "in_equilibrium_with": ["the phases into which the crystal would decompose, in its place", "elemental Co", "solid CdSe from the Materials Project", "solid CoTe₂ from the Materials Project"]}, "unpaired_electrons": {"0": 3}}, "ground_state": {"method": "r²SCAN+rVV10", "program": "our DFT code", "energy_above_hull_meV_per_atom": 11, "magnetic_order": "none"}, "notes_on_the_results": {"notes": ["Aligned by the mean electrostatic potential, HSE06's valence-band top lies 0.25 eV below r²SCAN+rVV10's, and its conduction-band bottom 0.23 eV above r²SCAN+rVV10's, whose gap is 0.92 eV with the supercell's settings. These values leave out spin–orbit coupling, which narrows the ground state's gap by 0.16 eV. Unless it is said below, a deep level stays put while those edges move, so its depth changes by that edge's shift.", "With r²SCAN+rVV10, VASP also ran the states that are stable or nearly so in a larger supercell, of 96 atoms whose images lie 15.2 Å apart, but at a charge of +1, a carrier that was held in the first cell didn't stay localised there. So they all keep the first cell's energies, of which that state's is less sure than usual.", "The defect is neutral at every Fermi level, with no level in the gap. No positive state was found to be stable in the gap (though the crossing (+1/0) lies only 0.16 eV inside the valence band). No negative state was found to be stable in the gap (though the crossing (0/−1) lies only 0.43 eV inside the conduction band).", "At a charge of 0, with three unpaired electrons and 90% of the atoms' spin on one Co, it has 3 Se at 2.43 Å and 1 Te at 2.59 Å, where Cd had 3 Se at 2.66 Å and 1 Te at 2.78 Å.", "These energies put the crystal 11 meV per atom above its competing phases of other formulas, which is within the functional's error, so it is taken as level with them, which narrows the chemical potentials' range or fixes them.", "With the Fermi level at the valence-band top, the formation energy is 2.01 eV at a charge of +3 and 8.82 eV at −3. By these runs those charges are never stable, and in a larger cell the defect may not keep them.", "At a charge of +2, where it isn't stable, the last carriers may be the band's own, which only so small a cell holds near the defect. Places off the site weren't searched at a charge of +1, and so small an ion may lie lower at one. Only the nearest neighbours are listed, so longer bonds may be left out.", "Another form of this crystal is 3 meV per atom lower, so this one may be unstable to a distortion that this supercell can't hold."]}, "run_times": {"this_property": ["Our DFT code, r²SCAN single point, 2 runs (8 atoms): 8 s (54 k-points) and 12 s (256 k-points) on 4 vCPUs (AMD EPYC).", "Our DFT code, r²SCAN single point with band energies, 3 runs (8 atoms, 5×5×5 k-mesh): from 9 s (bands at 2 k-points) to 17 s (bands at 36 k-points) on 4 vCPUs (AMD EPYC), summing to 36 s.", "Our DFT code, HSE06 single point with band energies (8 atoms, 54 k-points, bands at 1 k-point): 26 s on 16 vCPUs (AMD EPYC).", "Our DFT code, r²SCAN DFPT Γ-point phonons, permittivity and Born charges with their ground state (8 atoms, 5×5×5 k-mesh, 7×7×7 k-mesh for the density and further k-points of its own for the field's response): 76 s on 16 vCPUs (AMD EPYC).", "pydefect, finite-size charge corrections, 44 runs: 2 to 4 s each on 4 vCPUs, summing to 1.7 min.", "Its runs, timed or not, include those on the perfect crystal, and any on an element, but not those behind its hull of competing phases."]}}